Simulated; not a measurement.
{"formula": "Tl3VSe4", "space_group": "I-43m", "property": "electric field gradients and quadrupole couplings", "method": {"name": "r²SCAN+rVV10", "program": "dft", "known_error": "In our tests on 74 crystals, 83 quadrupole couplings of various elements lay typically 10% from the measured ones, and within 25% four times in five, though small ones can be far off."}, "notes": ["The gradients are for atoms at rest. Vzz is the tensor's principal value of largest size.", "Spin–orbit coupling is left out, which can move the gradients at and beside Tl. In our tests it moved some heavy elements' by next to nothing, and Bi's in Bi₂Se₃ by over half.", "We haven't compared a gradient at Tl with measurement, so the known error doesn't cover it.", "The remaining notes are on the crystal's structure and ground state.", "The gap in r²SCAN+rVV10 is typically 20 to 30% too narrow, by our tests."], "structure": {"cell": {"a": 7.729}, "sites": [["Tl", "6b", 0, 0.5, 0.5], ["V", "2a", 0, 0, 0], ["Se", "8c", 0.1703, 0.1703, 0.1703]], "relaxed_in": "r²SCAN+rVV10", "starting_structure": "a calculated one from the Materials Project"}, "values": {"sites": {"Tl": {"Vzz_1e21_V_per_m2": -12.8, "asymmetry": 0.0}, "V": {"Vzz_1e21_V_per_m2": 0.0}, "Se": {"Vzz_1e21_V_per_m2": -4.84, "asymmetry": 0.0, "Vzz_axis": "along ⟨111⟩ (towards a neighbouring V)"}}}, "ground_state": {"method": "r²SCAN+rVV10", "program": "dft", "energy_above_hull_meV_per_atom": 0, "magnetic_order": "none"}, "notes_on_the_results": {"notes": ["Among the atoms of Se, Vzz lies along 4 different directions.", "By Löwdin's projections, Se's p orbital along the axis of Vzz holds 1.47 electrons, and the two across it 1.49 each on average. These counts move charge from anions to cations, so they compare only between sites with like neighbours, and to about 0.03 electron. In our tests an imbalance of under 0.2 electron followed the gradient poorly."]}, "run_times": {"this_property": ["r²SCAN+rVV10 single point with electric field gradients (8 atoms, 6×6×6 k-mesh): 14 s on 4 vCPUs (AMD EPYC).", "r²SCAN+rVV10 single point (8 atoms, 6×6×6 k-mesh): 13 s on 4 vCPUs (AMD EPYC).", "Together these used 1.8 vCPU-minutes."]}}